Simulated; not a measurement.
{"formula": "Ni3IrPt4", "space_group": "I4/mmm", "property": "magnetic moments under pressure", "method": {"name": "r²SCAN, from cells of slightly less and more volume with the shape and atoms relaxed, at 0 K", "program": "dft", "known_error": "In our tests of r²SCAN on three strongly magnetic metals, the net moment's fall with pressure was within 12% of the measured one in two of them, but three times too small in YFe₂, and in 29 crystals whose d ln m/d ln V was 1 or more, another meta-GGA found no magnetic order in half, and typically differed by a factor of two in the rest."}, "notes": ["The values leave out spin–orbit coupling.", "The remaining notes are on the crystal's structure and ground state.", "r²SCAN can give a metal moments that are too large, or that the real one lacks, and can choose the wrong order."], "structure": {"cell": {"a": 3.824, "c": 14.811}, "sites": [["Ni", "2a", 0, 0, 0], ["Ni", "4e", 0, 0, 0.2495], ["Ir", "2b", 0, 0, 0.5], ["Pt", "8g", 0, 0.5, 0.1287]], "relaxed_in": "r²SCAN", "starting_structure": "a calculated one from the Alexandria database"}, "values": {"log_moment_slope_with_log_volume": 1.58, "hydrostatic_bulk_modulus_GPa": 252}, "ground_state": {"method": "r²SCAN", "program": "dft", "energy_above_hull_meV_per_atom": 54, "magnetic_order": "ferromagnetic"}, "notes_on_the_results": {"notes": ["With 2% less and more volume (steps of 0.02 in ln V), and the shape and atoms relaxed, in the same magnetic order, the pressure changes by +5.30 and −4.78 GPa, which is a bulk modulus of 252 GPa. Each 1% of volume changes a by 0.31% and c by 0.37%.", "The integral of the spin density's size, which is 0.54 μB per atom, changes by −3.21% when squeezed and by +3.10% when stretched, so d ln m/d ln V is 1.58. The net moment changes by −0.122 and +0.116 μB per formula unit."]}, "run_times": {"this_property": ["r²SCAN relaxation in a fixed cell, 7 runs (8 atoms, 800 k-points, spin-polarised): from 8 s (1 step) to 30 s (3 steps) on 16 vCPUs, summing to 2.3 min."]}}